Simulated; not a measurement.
{"formula": "Hf3N4", "space_group": "C2/m", "property": "point defect", "of": {"defect": "Ta on Hf's site", "site": ["Hf", "4i", 0.2272, 0, 0.7262]}, "method": {"name": "HSE06 supercell at one k-point, with the atoms held where r²SCAN left them after a search in PBEsol, and corrected for its size", "program": "VASP 6.6.1, with our DFT code for the band gap and the permittivities, and pydefect 0.10.1 for the correction"}, "notes": ["Charges from +1 to −1 were calculated, in a supercell of 63 atoms whose images lie 9.6 Å apart. There, at one mean-value k-point, away from Γ, VASP relaxed eleven defect structures with PBEsol, and then, with r²SCAN, the best at each charge that the defect held. A relaxation stops, often at its first step in the second functional, once it is predicted to gain under 4 meV more in the first or 8 meV in the second, and that gain is counted. One that runs out of steps may have up to 50 meV left. The size correction (after Kumagai and Oba) uses a static permittivity of 31 to 64 by axis. Of two sites it is on the one that is lowest at a charge of +1, by 0.19 eV in PBEsol. Its other charges were started only there, and on another site its levels may differ.", "Only the nearest neighbours are listed, so longer bonds may be left out.", "A shallow level's depth isn't the hybrid's own, since the model takes its mass and permittivity from the study in r²SCAN.", "Spin–orbit coupling is left out, though it is strong in the 5d shell of Ta, so any level or spin that involves that shell is less sure.", "The remaining notes are on the crystal's structure and ground state.", "The gap in r²SCAN is typically 20 to 30% too narrow, by our tests."], "caution": "Some of these results are doubtful; see the notes after them.", "structure": {"cell": {"a": 10.579, "b": 3.201, "c": 5.631, "beta": 105.48}, "sites": [["Hf", "2a", 0, 0, 0], ["Hf", "4i", 0.2272, 0, 0.7262], ["N", "4i", 0.1547, 0, 0.3401], ["N", "4i", 0.3799, 0, 0.1098]], "relaxed_in": "r²SCAN", "starting_structure": "a calculated one from the Open Quantum Materials Database"}, "values": {"host_band_gap_eV": 1.89, "stable_charges": [1, 0], "further_charges_may_be_stable": true, "transition_levels": [{"charges": "+1/0", "above_valence_band_eV": 1.89, "below_conduction_band_eV": 0.0, "kind": "shallow donor"}]}, "ground_state": {"method": "r²SCAN", "program": "our DFT code", "energy_above_hull_meV_per_atom": 0, "magnetic_order": "none"}, "notes_on_the_results": {"notes": ["VASP then ran HSE06 on four of the defect's structures and on the perfect cell, with the atoms held. Those are the states that were stable in r²SCAN or might become so, with any other spin that lay lowest in PBEsol but that neither of the two could hold, and the hybrid hasn't tested any other charge. The valence-band top is the perfect cell's highest level, moved by r²SCAN's step from its k-point to the true top, and the gap of 1.9 eV is HSE06's by our DFT code. These values leave out spin–orbit coupling, which hardly changes the ground state's gap.", "As the Fermi level rises through the gap, the defect's charge goes from +1 to 0. (+1/0) is shallow: no deeper state of its electron was found, and a hydrogen-like model with a calculated band mass of 0.55 free-electron masses binds it by under 0.01 eV. No negative state was found to be stable in the gap (though the crossing (+1/−1) lies only 0.14 eV inside the conduction band).", "Counting from the valence-band top, the study from r²SCAN's energies, in the same gap, has (+1/0) shallow, under 0.01 eV from the conduction-band bottom by a hydrogen-like model.", "At a charge of +1, it has 6 N at 2.00 to 2.32 Å, where Hf had 6 N at 2.10 to 2.33 Å.", "Where Ta has a partly filled d or f shell, its levels are less sure, since its structures and spins come from semilocal functionals, and a hybrid too can misplace such a shell. At a charge of −1 the extra electrons spread widely from each of the search's usual starting structures that settled in PBEsol, whose conduction band lies too low. So four distorted starting structures were relaxed again at a k-point where that band lies 0.56 eV higher. None gave a settled structure with those electrons localised in the gap. A DX centre isn't ruled out."], "on_the_method": {"known_error": "Twenty donors' levels were 0.13 eV from measured ones on average, but the eight deeper than 0.1 eV were 0.3 off and the worst 1.2."}}, "run_times": {"this_property": ["Our DFT code, r²SCAN single point (7 atoms, 108 k-points): 7 s on 4 vCPUs (Intel Xeon).", "Our DFT code, HSE06 single point with band energies (7 atoms, 196 k-points, bands at 4 k-points): 2.3 min on 16 vCPUs (Intel Xeon).", "Our DFT code, r²SCAN single point with band energies (7 atoms, 225 k-points, bands at 4 k-points): 10 s on 4 vCPUs (Intel Xeon).", "Our DFT code, r²SCAN DFPT Γ-point phonons, permittivity and Born charges with their ground state (7 atoms, 240 k-points, further k-points of its own for the field's response): 59 s on 16 vCPUs (AMD EPYC).", "pydefect, finite-size charge corrections, 13 runs: 2 to 4 s each on 4 vCPUs, summing to 39 s.", "Its runs, timed or not, include those on the perfect crystal, and the semilocal search for the defect's structures."]}}